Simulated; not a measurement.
{"formula": "In2Ga4Bi", "space_group": "P2/m", "property": "optical response and colour of a metal", "method": {"name": "r²SCAN", "program": "dft", "known_error": "In our tests on 21 metals, its reflectance near 633 nm missed the measured one by 4 percentage points in the median, but by 19 to 28 in copper, TiN and AuAl₂, and in an earlier test by 38 in VN."}, "notes": ["The spectrum is that of independent particles, without local fields or spin–orbit coupling. The free electrons' damping isn't calculated, but taken as 0.1 eV. The transitions between bands are smeared by 0.1 eV, and their lifetimes, which would smooth peaks and dips, are left out.", "A reflectance is a flat surface's at normal incidence, and the colour is that of its mirror reflection in daylight. They and ε are means over polarisations. The film is free-standing and has that mean ε, and the sunlight is AM1.5G. The sphere is far smaller than the wavelength, and a value for a range is a mean over photon energy.", "The lowest plasmon is taken as the first energy at which ε₁ rises through zero with an ε₂ under 2, or under 5 if that zero is sharp. The strongest peak of energy loss can lie far higher. Over 8 eV ε₁ often grazes zero, so the plasmon can be many eV wide, and another zero could have counted. Its energy hasn't been tested against measurement."], "structure": {"cell": {"a": 3.24, "b": 3.438, "c": 14.689, "beta": 96.18}, "sites": [["In", "2m", 0.2957, 0, 0.5919], ["Ga", "2m", 0.4124, 0, 0.8266], ["Ga", "2n", 0.1375, 0.5, 0.2744], ["Bi", "1e", 0.5, 0.5, 0]], "relaxed_in": "r²SCAN", "starting_structure": "a calculated one from the Alexandria database"}, "values": {"unscreened_plasma_energy_of_free_electrons_eV": 8.24, "least_unscreened_plasma_energy_over_polarisations_eV": 5.85, "polarisation_of_plasmon_and_onset": "in the direction in which the crystal conducts best", "lowest_plasmon_eV": 12.68, "interband_onset_eV": null, "reflectance_percent": {"450 nm": 87, "550 nm": 87, "633 nm": 87, "650 nm": 86}, "permittivity_at_633_nm": {"ε1": -43, "ε2": 27}, "interband_ε2": {"0.5 eV": 143, "0.75 eV": 103, "1 eV": 86, "1.25 eV": 60, "1.5 eV": 46, "2 eV": 24, "3 eV": 6.6, "5 eV": 1.8}, "plasmonic_quality_−ε1/ε2_at_633_nm": 1.6, "colour_CIELAB": {"L*": 95, "a*": 0, "b*": 0, "C*": 0}, "sunlight_absorbed_by_an_opaque_piece_percent": 13, "daylight_through_a_10_nm_film_percent": 11, "width_of_hyperbolic_range_eV": 0.0, "absorption_of_a_small_sphere_in_water_um2_per_um3": {"400 to 700 nm": 4.0, "700 to 1350 nm": 1.1}, "mean_interband_ε2_from_800_to_2500_nm": 83}, "ground_state": {"method": "r²SCAN", "program": "dft", "energy_above_hull_meV_per_atom": 141, "magnetic_order": "none"}, "notes_on_the_results": {"notes": ["The free electrons' plasma energy is 8.24 eV (9.4 along a, 9.0 along b and 5.9 perpendicular to the ab plane). The plasmon is given for light polarised in the direction in which the crystal conducts best. With the transitions between bands, the lowest plasmon lies at 12.68 eV, where that polarisation's ε₁ rises through zero and ε₂, with the free electrons' part, is 0.22.", "For light polarised in the direction in which the crystal conducts best, the ε₂ of the transitions between bands is already over 1 at 0.3 eV, the lowest energy that is looked at, so no onset is given. A clear window, in which it stays under 1 just above the plasmon, is looked for only where the plasmon lies under 5 eV.", "At 633 nm, depending on the polarisation, the reflectance runs from 83 to 91%, a contrast of 8 points.", "The absorption of a small sphere of it in water has no strong, clear peak between 0.5 and 5 eV, but rises to 76 μm² per μm³ by 5 eV. The sphere's plasmon needs ε₁ near −3.5 and a small ε₂.", "From 0.71 eV to 0.95 eV, ε₁ is negative for one polarisation and positive for another. But to count as hyperbolic it has to be larger in size than ε₂ in both, and no such range is 0.05 eV wide. Within that stretch it comes nearest at 0.83 eV, where ε is −171 + 105i along a and 5.4 + 120i perpendicular to the ab plane.", "The remaining notes are on the crystal's structure and ground state.", "The crystal's structure is within 0.1 Å of space group Cmmm."]}, "run_times": {"this_property": ["r²SCAN single point with independent-particle optics (7 atoms, 378 k-points, 189-point k-mesh for the optics, 96 bands, k·p interpolation between the k-points): 1.9 min on 4 vCPUs (AMD EPYC)."]}}